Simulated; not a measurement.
{"property": "adsorption energy", "adsorbate": "SiH2(NHtBu)2", "adsorbate_name": "bis(tert-butylamino)silane", "adsorbate_formula": "C8H22N2Si", "surface": "bare TiN(100)", "series": ["Adsorption of the disubstituted silanes, SiH2X2, on bare TiN(100), changing the group X", "Adsorption of SiH2(NHtBu)2 on the metals, nitrides and oxides that meet in selective deposition, changing the surface"], "definition": "The energy of the slab with one adsorbate, less those of the relaxed clean slab and the free adsorbate, so that a negative one means binding. It has no zero-point, thermal or spin–orbit term.", "method": "Plane-wave PAW DFT, with a dipole correction and Gaussian smearing of 0.2 eV, extrapolated to none. r²SCAN+rVV10 relaxed the slabs at a cutoff of 570 eV with a shifted 2×2 mesh, and their energies are single points with a shifted 3×3 mesh. rev-vdW-DF2 and vdW-DF2 each relaxed the lowest structure and its references again, with no search of its own (so a looser form may be lower in it) and with the slab scaled to its own lattice, at 510 eV (570 for vdW-DF2). The free adsorbate is in a box, at Γ with 0.01 eV of smearing, relaxed from a conformer that the learned potential OrbMol chose. The DFT code's cutoffs are the middle of a smooth edge, and its single points have its search for lower electronic states. The slab's runs have no spin.", "slab": "The slab was cut from the bulk crystal, with 4 atomic layers. The lowest 2 are held at the bulk's places. Its pattern was then repeated in a wider cell. Its cell has 80 Ti and 80 N, and one adsorbate on one side, which is 0.56 per nm².", "search": "The learned potential PET-MAD with D3 and another learned potential proposed poses from 240 starts and 48 further moves. DFT took a few steps in 10 trials, and went on to relax 3. The search was for the whole molecule, and didn't look for its reactions, whose products may lie much lower. Starts were put in contact, so a barrier may lie between the gas and a structure here.", "known_errors": "Against 5 measured energies of small molecules on RuO₂, IrO₂ and TiN, r²SCAN+rVV10 failed our check. It missed them by 0.47 eV on average (41% of their mean), mostly binding too strongly. The other methods' errors in the energies were 31% in rev-vdW-DF2, 17% in vdW-DF2 and 36% in RPBE. None of those adsorbates had Si. Against the RPA on its own structures, on Cu, Ru, Mo and TiN, r²SCAN+rVV10 bound molecules more strongly by 0.42 eV on average (44%, in 38 cases), and atoms and radicals by 0.45 eV (12%, in 17). rev-vdW-DF2 did so by 21% and 13%. In 70 random cases, two searches that were at least as thorough as this one differed by over 0.05 eV in five (by up to 1.2 eV, or about 50%), and in a sixth only one of them found a minimum with the molecule whole. So a lower structure is missed in a few per cent or more. In 25 cases, 1.3 to 2 times the area moved the energy by 0.02 eV on average (1%), and 0.19 at most. On ten metallic faces two more held layers moved CO's and O's energies by 0.06 eV on average (2%), and by 0.13 at most. ", "adsorption_energy_eV": {"r²SCAN+rVV10": -2.48, "rev-vdW-DF2": -2.12, "vdW-DF2": -1.39}, "agreement": "The 3 functionals agree on the sign. They span 1.09 eV, or 44% of r²SCAN+rVV10's value.", "log10_of_the_desorption_rate_per_s": {"about": "Only an estimate, which takes the binding energy for the barrier. Its prefactor of 1e16 per second is assumed, and could be off by two or three powers of ten. Each 0.1 eV of error in the energy is about another, and r²SCAN+rVV10 mostly binds too strongly, so the true rate is probably higher, and may lie outside the range. A reaction may come first.", "150 °C": {"r²SCAN+rVV10": -14, "range_over_the_functionals": [-14, -1]}, "300 °C": {"r²SCAN+rVV10": -6, "range_over_the_functionals": [-6, 4]}}, "in_r²SCAN+rVV10": {"geometry": {"about": "A bond here is a distance within 0.4 Å of the sum of two covalent radii, or 0.3 Å with H.", "binding": "Its Si is bonded to 1 N of the surface; 2 of its H are each bonded to 1 Ti of the surface; 2 of its N are each bonded to 1 Ti of the surface.", "bonds_to_the_surface": {"adsorbate Si (which had bonds to 2 H and 2 N) to surface N (which had bonds to 5 Ti)": {"ang": [1.74], "bond_index_ICOBI": [0.74]}, "adsorbate H (which had bonds to 1 Si) to surface Ti (which had 5 N among its neighbours)": {"ang": [1.96, 2.04], "bond_index_ICOBI": [0.2, 0.17]}, "adsorbate N (which had bonds to 1 C, 1 H and 1 Si) to surface Ti (which had 5 N among its neighbours)": {"ang": [2.39, 2.46], "bond_index_ICOBI": [0.27, 0.24]}}, "height_of_its_lowest_Si_over_the_outermost_N_and_Ti_ang": 1.8, "its_most_changed_bonds_free_and_adsorbed_ang": {"Si–H": [[1.484, 1.619], [1.489, 1.612]], "Si–N": [[1.712, 1.799], [1.72, 1.791]], "C–N": [[1.469, 1.5], [1.468, 1.495]]}, "largest_move_in_the_slab_but_for_H_ang": {"Ti": 0.15}, "shortest_distance_to_its_periodic_images_ang": 4.78}, "parts_of_the_energy_eV": {"straining_the_slab": 0.44, "straining_the_adsorbate": 2.52, "between_its_periodic_images_without_the_slab": 0.0, "joining_the_two_in_those_shapes": -5.44}, "rVV10's_term_within_the_whole_eV": -0.93, "bader_charges_e": {"net_on_the_adsorbate's_atoms": 0.12, "at_its_closest_bonds_before_and_after": {"adsorbate Si (which had bonds to 2 H and 2 N)": [3.03, 3.07], "surface N (which had bonds to 5 Ti)": [-1.78, -2.07], "adsorbate H (which had bonds to 1 Si)": [-0.72, -0.7], "adsorbate N (which had bonds to 1 C, 1 H and 1 Si)": [-1.55, -1.49]}}, "dipole_of_the_free_adsorbate_debye": 1.26, "work_function_clean_and_covered_eV": [2.79, 2.34], "d_band_centre_of_the_clean_site_from_the_fermi_level_eV": {"Ti": 0.83}, "structure": {"about": "In Å, from the slab's nearest atom, with z along the outward normal.", "cell_ang": [[13.359, 0.0, 0.0], [0.0, 13.359, 0.0], [0.0, 0.0, 30.0]], "adsorbate": ["Si 0.00 -0.02 1.74", "H 0.55 1.49 1.87", "H -0.53 -1.54 1.79", "C 3.28 1.02 3.08", "C 2.48 -0.24 3.40", "C 1.62 0.03 4.64", "C 3.45 -1.39 3.67", "N 1.60 -0.67 2.27", "H 3.80 1.35 3.98", "H 4.04 0.81 2.32", "H 2.65 1.83 2.71", "H 1.01 -0.84 4.88", "H 2.24 0.26 5.51", "H 0.96 0.89 4.46", "H 4.14 -1.12 4.47", "H 4.02 -1.61 2.77", "H 2.91 -2.29 3.98", "H 1.48 -1.67 2.36", "C -3.95 0.10 3.03", "C -2.47 0.00 3.42", "C -2.17 -1.46 3.75", "C -2.25 0.85 4.67", "N -1.59 0.54 2.33", "H -4.20 1.09 2.64", "H -4.17 -0.65 2.25", "H -4.58 -0.13 3.88", "H -2.34 -2.11 2.89", "H -1.13 -1.60 4.08", "H -2.83 -1.78 4.56", "H -2.49 1.90 4.47", "H -1.21 0.79 5.00", "H -2.88 0.52 5.49", "H -1.54 1.55 2.46"], "nearest_atoms_of_the_slab": ["N 0.00 0.00 0.00", "Ti -0.70 -2.10 -0.09", "Ti 0.69 2.09 -0.08", "Ti 2.13 -0.70 -0.06", "Ti -4.70 -0.68 -0.14", "Ti -2.13 0.69 -0.07", "Ti 4.69 0.68 -0.15", "N 1.35 -2.70 0.00", "N -4.04 1.35 0.01", "N -1.35 2.68 0.01", "N 4.04 -1.35 0.04", "N 2.69 1.34 -0.03", "N -2.69 -1.35 -0.01", "N -1.34 -4.03 0.04", "N 1.34 4.02 0.04", "N 5.34 2.67 0.01", "N -5.35 -2.68 0.01", "Ti 3.35 3.34 -0.15", "N -6.68 0.00 0.01", "Ti -3.36 -3.35 -0.15", "Ti -6.01 2.00 -0.15", "Ti 3.35 -3.37 -0.15", "Ti 6.00 -2.01 -0.15", "Ti -3.35 3.36 -0.15", "Ti 0.00 0.00 -2.13", "Ti 0.68 -4.70 -0.14", "N 5.35 -4.02 0.01"]}}, "as_the_other_functionals_relaxed_it": {"rev-vdW-DF2": {"lattice_longer_by_percent": 0.1, "bond_from_its_Si_to_N_ang": 1.76}, "vdW-DF2": {"lattice_longer_by_percent": 2.5, "bond_from_its_Si_to_N_ang": 1.77}}, "orbital_levels_from_the_vacuum_eV": {"about": "An empty level within 1.2 eV of the vacuum is left out.", "r²SCAN+rVV10": {"free_adsorbate": {"highest_filled": -5.37}}}, "runs_below": "They are those on the slab with its adsorbate, and any that ran out of memory. The references' had like inputs, and are left out with their warnings. The first steps were stopped after six on purpose, which the DFT code can call a failure.", "run_times": ["relaxations with a learned potential, and not DFT (193 atoms): 29 s on one shared H100.", "search for poses with the learned potential PET-MAD-S 1.6.0 and D3 (193 atoms): 2,933 s on 16 vCPUs (AMD EPYC).", "r²SCAN+rVV10 first steps from several poses in the DFT code, 3 runs (193 atoms): 943 to 2,243 s each on 16 vCPUs (AMD EPYC).", "r²SCAN+rVV10 relaxation, 3 runs (193 atoms): 215 to 990 s each on 16 vCPUs (AMD EPYC, Intel Xeon).", "r²SCAN+rVV10 single point, 2 runs (193 atoms): 426 to 889 s each on 32 vCPUs (Intel Xeon).", "rev-vdW-DF2 relaxation (193 atoms): 628 s on 16 vCPUs (Intel Xeon).", "rev-vdW-DF2 single point (193 atoms): 227 s on 32 vCPUs (Intel Xeon).", "vdW-DF2 relaxation (193 atoms): 1,390 s on 16 vCPUs (Intel Xeon).", "vdW-DF2 single point (193 atoms): 282 s on 32 vCPUs (Intel Xeon)."]}